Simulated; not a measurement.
{"formula": "Cs3Rb3NiF8", "space_group": "R-3m", "property": "band gap", "method": {"name": "HSE06, without phonons or spin–orbit coupling", "program": "dft", "known_error": "In our tests on 44 magnetic insulators of 3d metals, HSE06 missed the measured gap, mostly an edge of absorption, by 0.7 eV on average, and was usually too wide."}, "notes": ["The least direct gap is taken within one spin.", "Excitations within a partly filled d shell can absorb light far below this gap.", "Coordinates of k are in the reciprocal axes of the conventional cell.", "The remaining notes are on the crystal's structure and ground state.", "r²SCAN+U can choose the wrong magnetic order, or give one to a crystal that really has none."], "caution": "The crystal's structure or ground state is in some doubt; see the notes after the results.", "values": {"band_gap_eV": 4.73, "gap_type": "between opposite spins", "valence_top_at": "zone-boundary point k = (0, 0.5, 1)", "conduction_bottom_at": "Γ", "least_direct_gap_eV": 4.83, "least_direct_gap_at": "Γ", "sizes_of_the_largest_moments_within_atomic_spheres_μB": {"Ni": 1.78}}, "structure": {"cell": {"a": 7.861, "c": 19.955}, "sites": [["Cs", "9d", 0.5, 0, 0.5], ["Rb", "9e", 0.5, 0, 0], ["Ni", "3a", 0, 0, 0], ["F", "6c", 0, 0, 0.2568], ["F", "18h", 0.1254, 0.8746, 0.0589]], "relaxed_in": "r²SCAN+U (U = 2.4 eV on Ni)", "starting_structure": "a calculated one from the Alexandria database"}, "ground_state": {"method": "r²SCAN+U", "program": "dft", "energy_above_hull_meV_per_atom": 59, "band_gap_eV": 4.06, "magnetic_order": "ferromagnetic", "kind_of_order_is_decided_in_this_method": false}, "notes_on_the_results": {"notes": ["The valence top is in the minority spin, and the conduction bottom in the other.", "The remaining notes are on the crystal's structure and ground state.", "The magnetic order is undecided, since the lowest states are too close to rank with confidence. The spins lie 7.9 Å or more apart and hardly couple, so they would be paramagnetic at all but the lowest temperatures."]}, "run_times": {"this_property": ["HSE06 single point with band energies (15 atoms, 16 k-points, bands at 3 k-points, spin-polarised): 41 s on 16 vCPUs (Intel Xeon)."]}}